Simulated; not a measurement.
{"formula": "AgAl3(BO3)4", "space_group": "R32", "property": "relaxed structure and formation energy", "method": {"name": "r²SCAN", "program": "dft", "known_error": "On oxides and halides in our tests, it missed measured formation enthalpies by 0.07 eV per atom and volumes by 1% on average. Its competing phases and elements may have used one too. Put on one zero, their energies agreed within 0.13 meV per atom in nine of ten, but about one magnetic run in fifty ended in another state."}, "notes": ["A learned potential took the relaxation's first steps, and DFT finished it. No distortion of lower symmetry was looked for, except any that an order of spins or orbitals brings, so the crystal may be unstable against one.", "The hull is built from a list of measured and predicted phases of these elements, in the same method. Most of those were relaxed by a learned potential and then loosely by DFT, which in a few left the potential's cell as it was.", "In our tests the cohesive energies of 22 transition metals missed by 0.4 eV per atom on average, and a compound carries its elements' errors in proportion.", "A label such as B1 counts that element's sites, in the structure's order.", "The formation energy is relative to fcc Ag, fcc Al, α-rhombohedral B and O₂ molecules.", "Our list of phases has no other structure of this formula, so none was compared.", "Without a U, r²SCAN can turn an insulating oxide or halide with moments into a metal.", "r²SCAN can give a metal moments that are too large, or that the real one lacks, and can choose the wrong order."], "caution": "Some of these results are doubtful; see the notes after them.", "values": {"formation_energy_eV_per_atom": -2.506, "energy_above_hull_meV_per_atom": 59, "cohesive_energy_eV_per_atom": 6.13, "band_gap_eV": 0.0, "states_at_fermi_level_per_eV_per_atom": 0.11, "unenhanced_sommerfeld_coefficient_mJ_per_K2_per_mol_of_atoms": 0.25, "density_g_per_cm3": 3.94, "volume_Å3_per_atom": 8.93, "magnetic_order": "ferromagnetic", "kind_of_order_is_decided_in_this_method": true, "net_moment_μB_per_formula_unit": 2.0, "dimensions_of_bonding": 3, "is_polar": false, "nearest_neighbours_Å": {"B–O": 1.36, "Al–O": 1.86, "Ag–O": 2.34}, "neighbours": {"Ag": "6 O at 2.34 Å [distorted AgO₆ trigonal prism]", "Al": "6 O (2 at 1.86, 2 at 1.90 and 2 at 1.91 Å) [AlO₆ octahedron, angles 78 to 96°]", "B1 and B2": "3 O at 1.36 to 1.38 Å", "O1 and O2": "1 B at 1.36 to 1.38 Å and 2 Al at 1.90 to 1.91 Å", "O3": "1 B at 1.37 Å, 1 Al at 1.86 Å (B–O–Al 137°) and 1 Ag at 2.34 Å"}, "shortest_distances_of_other_pairs_Å": {"Al–Al": 2.95, "Ag–Al": 3.63}, "lowest_mixture_of_other_formulas": [{"formula": "Al8O5(BO4)(BO3)3", "space_group": "C2/m", "share_of_atoms": 0.469, "formation_energy_eV_per_atom": -3.087}, {"formula": "AgB2O4", "space_group": "I-42d", "share_of_atoms": 0.35, "formation_energy_eV_per_atom": -1.904, "structure_is_by_analogy": true}, {"formula": "Al4B6O15", "space_group": "R3", "share_of_atoms": 0.156, "formation_energy_eV_per_atom": -2.88, "structure_is_from": "the Materials Project"}, {"formula": "O2", "space_group": "C2/m", "share_of_atoms": 0.025, "formation_energy_eV_per_atom": -0.028, "structure_is_from": "the Materials Project"}], "energy_above_that_mixture_meV_per_atom": 59}, "structure": {"cell": {"a": 9.288, "c": 7.173}, "sites": [["Ag", "3a", 0, 0, 0], ["Al", "9d", 0.5588, 0, 0], ["B", "3b", 0, 0, 0.5], ["B", "9e", 0.445, 0, 0.5], ["O", "9e", 0.5918, 0, 0.5], ["O", "9e", 0.8517, 0, 0.5], ["O", "18f", 0.0352, 0.2222, 0.1865]], "relaxed_in": "r²SCAN", "before_relaxation": {"source": "a calculated one from the Alexandria database", "space_group": "R32", "cell": {"a": 9.369, "c": 7.294}, "sites": [["Ag", "3a", 0, 0, 0], ["Al", "9d", 0.5586, 0, 0], ["B", "3b", 0, 0, 0.5], ["B", "9e", 0.4448, 0, 0.5], ["O", "9e", 0.5918, 0, 0.5], ["O", "9e", 0.8521, 0, 0.5], ["O", "18f", 0.0353, 0.2233, 0.1876]]}}, "notes_on_the_results": {"notes": ["The states at the Fermi level are averaged over about 0.1 eV. Its bands overlap so little that this average may be what gives it most of them, so they and the Sommerfeld coefficient are only rough.", "Through its 6 O, Ag shares corners with 6 Al and 6 B. Through its 6 O, Al shares edges with 2 Al, and corners with 2 Ag and 6 B. Through its 3 O, B1 shares corners with 6 Al. Through its 3 O, B2 shares corners with 2 Ag and 4 Al.", "It has no gap, as the valence and conduction bands overlap, by at least 0.06 eV."]}, "run_times": {"relaxation_and_ground_state": ["The learned potential PET-MAD, first guess at the structure, which DFT may not use (20 atoms): 15 s on 4 vCPUs (AMD EPYC).", "r²SCAN single point, 5 runs (20 atoms): from 13 s (180 k-points, light settings) to 23 s (180 k-points, spin-polarised, light settings) on 4 vCPUs (AMD EPYC), summing to 89 s.", "r²SCAN single point, 8 runs (spin-polarised): from 11 s (20 atoms, 200 k-points, light settings) to 28 s (80 atoms, 50 k-points, light settings) on 16 vCPUs (AMD EPYC), summing to 2.3 min.", "r²SCAN relaxation, 3 runs (20 atoms, spin-polarised): from 20 s (208 k-points, 6 steps) to 46 s (504 k-points, 2 steps) on 16 vCPUs (AMD EPYC), summing to 1.9 min.", "r²SCAN single point with band energies, 5 runs (20 atoms, 504 k-points, spin-polarised): from 35 s (bands at 17 k-points) to 67 s (bands at 320 k-points) on 16 vCPUs (AMD EPYC), summing to 3.7 min.", "Together these used 2.2 vCPU-hours."]}}